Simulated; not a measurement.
{"formula": "Sr3WN4", "space_group": "Pmn2_1", "property": "Raman spectrum", "method": {"name": "harmonic modes at Γ, from force constants, Born charges and Raman tensors by perturbation theory in r²SCAN, with Placzek's formula for a powder's areas at 532 nm and 300 K, off resonance", "program": "The DFT code, with our own scripts for the modes, their symmetries and their areas", "known_error": "In our tests on 40 insulators, half of 110 measured Raman lines were met within 1.4%, and nine in ten within 7%; the line of largest area was the one that is measured strongest in 8 of 10 crystals (whose spectra we took from memory), and no efficiency was set against a measured one."}, "notes": ["Strongest means of largest area. Widths aren't calculated, and a narrow line may stand taller.", "Only a few kinds of bond are examined in naming a mode's motion, so it may also stretch others.", "Polar modes are given at their transverse frequencies, with only the Raman area that is scattered within about 15 cm⁻¹ of those. Their longitudinal and oblique waves scatter at other frequencies, and are left out of the lines, the total and the shares.", "Wavevectors q are in the reciprocal axes of the conventional cell.", "The values leave out spin–orbit coupling.", "The remaining notes are on the crystal's structure and ground state.", "The gap in r²SCAN is typically 20 to 30% too narrow, by our tests."], "caution": "Some of these results are doubtful; see the notes after them.", "values": {"lines_allowed_by_symmetry": 45, "strongest_line_cm-1": 410, "strongest_line_percent_of_area": 14, "strongest_line_efficiency_1e-9_per_cm_per_sr": 130, "total_efficiency_1e-9_per_cm_per_sr": 870, "lines": [{"frequency_cm-1": 62, "symmetry": "A2", "area_percent_of_strongest": 15, "kinetic_energy_and_motion": "Sr 64%, W 22%"}, {"frequency_cm-1": 88, "symmetry": "A2", "area_percent_of_strongest": "<1", "kinetic_energy_and_motion": "Sr 72%"}, {"frequency_cm-1": 94, "symmetry": "A1", "area_percent_of_strongest": 5, "kinetic_energy_and_motion": "Sr 85%"}, {"frequency_cm-1": 102, "symmetry": "B2", "area_percent_of_strongest": "<1", "kinetic_energy_and_motion": "W 63%, Sr 23%; shifts WN₄ groups"}, {"frequency_cm-1": 104, "symmetry": "A1", "area_percent_of_strongest": 17, "kinetic_energy_and_motion": "W 61%, Sr 26%; shifts WN₄ groups"}, {"frequency_cm-1": 105, "symmetry": "B1", "area_percent_of_strongest": 4, "kinetic_energy_and_motion": "Sr 89%"}, {"frequency_cm-1": 108, "symmetry": "B2", "area_percent_of_strongest": "<1", "kinetic_energy_and_motion": "Sr 87%"}, {"frequency_cm-1": 114, "symmetry": "A2", "area_percent_of_strongest": 5, "kinetic_energy_and_motion": "Sr 91%"}, {"frequency_cm-1": 130, "symmetry": "A2", "area_percent_of_strongest": 2, "kinetic_energy_and_motion": "Sr 69%, W 23%"}, {"frequency_cm-1": 136, "symmetry": "B1", "area_percent_of_strongest": "<1", "kinetic_energy_and_motion": "Sr 97%"}, {"frequency_cm-1": 139, "symmetry": "A1", "area_percent_of_strongest": 38, "kinetic_energy_and_motion": "Sr 68%, W 25%"}, {"frequency_cm-1": 142, "symmetry": "B1", "area_percent_of_strongest": 9, "kinetic_energy_and_motion": "Sr 91%"}, {"frequency_cm-1": 146, "symmetry": "A1", "area_percent_of_strongest": 15, "kinetic_energy_and_motion": "Sr 85%"}, {"frequency_cm-1": 151, "symmetry": "B2", "area_percent_of_strongest": "<1", "kinetic_energy_and_motion": "Sr 84%, N 15%"}, {"frequency_cm-1": 162, "symmetry": "B1", "area_percent_of_strongest": 6, "kinetic_energy_and_motion": "Sr 51%, W 34%, N 15%"}, {"frequency_cm-1": 162, "symmetry": "B2", "area_percent_of_strongest": 1, "kinetic_energy_and_motion": "Sr 92%"}, {"frequency_cm-1": 170, "symmetry": "A2", "area_percent_of_strongest": 43, "kinetic_energy_and_motion": "Sr 81%"}, {"frequency_cm-1": 179, "symmetry": "B2", "area_percent_of_strongest": 6, "kinetic_energy_and_motion": "Sr 52%, W 42%"}, {"frequency_cm-1": 187, "symmetry": "A1", "area_percent_of_strongest": 23, "kinetic_energy_and_motion": "Sr 77%, W 19%"}, {"frequency_cm-1": 199, "symmetry": "A1", "area_percent_of_strongest": 45, "kinetic_energy_and_motion": "Sr 91%"}, {"frequency_cm-1": 204, "symmetry": "B2", "area_percent_of_strongest": 16, "kinetic_energy_and_motion": "Sr 89%"}, {"frequency_cm-1": 268, "symmetry": "B2", "area_percent_of_strongest": 2, "kinetic_energy_and_motion": "N 82%, Sr 16%; turns WN₄ groups"}, {"frequency_cm-1": 270, "symmetry": "A2", "area_percent_of_strongest": 4, "kinetic_energy_and_motion": "N 84%; turns WN₄ groups"}, {"frequency_cm-1": 275, "symmetry": "B1", "area_percent_of_strongest": "<1", "kinetic_energy_and_motion": "N 79%; turns WN₄ groups"}, {"frequency_cm-1": 283, "symmetry": "A1", "area_percent_of_strongest": 8, "kinetic_energy_and_motion": "N 86%; turns WN₄ groups"}, {"frequency_cm-1": 298, "symmetry": "A2", "area_percent_of_strongest": 4, "kinetic_energy_and_motion": "N 88%; turns WN₄ groups"}, {"frequency_cm-1": 329, "symmetry": "B1", "area_percent_of_strongest": 21, "kinetic_energy_and_motion": "N 99%; turns WN₄ groups"}, {"frequency_cm-1": 359, "symmetry": "A1", "area_percent_of_strongest": 17, "kinetic_energy_and_motion": "N 87%; bends WN₄ groups"}, {"frequency_cm-1": 385, "symmetry": "B2", "area_percent_of_strongest": "<1", "kinetic_energy_and_motion": "N 88%; bends WN₄ groups"}, {"frequency_cm-1": 395, "symmetry": "A1", "area_percent_of_strongest": 69, "kinetic_energy_and_motion": "N 97%; bends WN₄ groups"}, {"frequency_cm-1": 403, "symmetry": "B1", "area_percent_of_strongest": 15, "kinetic_energy_and_motion": "N 95%; bends WN₄ groups"}, {"frequency_cm-1": 410, "symmetry": "A2", "area_percent_of_strongest": 100, "kinetic_energy_and_motion": "N 97%; bends WN₄ groups"}, {"frequency_cm-1": 411, "symmetry": "B2", "area_percent_of_strongest": 3, "kinetic_energy_and_motion": "N 94%; bends WN₄ groups"}, {"frequency_cm-1": 466, "symmetry": "B2", "area_percent_of_strongest": 40, "kinetic_energy_and_motion": "N 96%; bends WN₄ groups"}, {"frequency_cm-1": 472, "symmetry": "A1", "area_percent_of_strongest": 23, "kinetic_energy_and_motion": "N 95%; bends WN₄ groups"}, {"frequency_cm-1": 495, "symmetry": "B1", "area_percent_of_strongest": 71, "kinetic_energy_and_motion": "N 96%; bends WN₄ groups"}, {"frequency_cm-1": 500, "symmetry": "A2", "area_percent_of_strongest": 14, "kinetic_energy_and_motion": "N 97%; bends WN₄ groups"}, {"frequency_cm-1": 656, "symmetry": "B1", "area_percent_of_strongest": "<1", "kinetic_energy_and_motion": "N 90%; stretches W–N antisymmetrically"}, {"frequency_cm-1": 665, "symmetry": "A1", "area_percent_of_strongest": 1, "kinetic_energy_and_motion": "N 90%; stretches W–N antisymmetrically"}, {"frequency_cm-1": 706, "symmetry": "B2", "area_percent_of_strongest": 2, "kinetic_energy_and_motion": "N 91%; stretches W–N antisymmetrically"}, {"frequency_cm-1": 708, "symmetry": "A2", "area_percent_of_strongest": 1, "kinetic_energy_and_motion": "N 91%; stretches W–N antisymmetrically"}, {"frequency_cm-1": 708, "symmetry": "A1", "area_percent_of_strongest": 5, "kinetic_energy_and_motion": "N 92%; stretches W–N antisymmetrically"}, {"frequency_cm-1": 743, "symmetry": "B2", "area_percent_of_strongest": "<1", "kinetic_energy_and_motion": "N 93%; stretches W–N antisymmetrically"}, {"frequency_cm-1": 881, "symmetry": "A1", "area_percent_of_strongest": 38, "kinetic_energy_and_motion": "N 100%; stretches W–N symmetrically"}, {"frequency_cm-1": 882, "symmetry": "B2", "area_percent_of_strongest": 5, "kinetic_energy_and_motion": "N 99%; stretches W–N symmetrically"}], "optical_modes_by_where_symmetry_allows_them": {"Raman": "10A2", "Raman and infrared": "13A1 + 9B1 + 13B2"}, "mean_electronic_permittivity": 4.61}, "structure": {"cell": {"a": 7.922, "b": 6.885, "c": 5.69}, "sites": [["Sr", "2a", 0, 0.1437, 0], ["Sr", "4b", 0.2433, 0.3255, 0.4989], ["W", "2a", 0, 0.821, 0.4662], ["N", "2a", 0, 0.0878, 0.5459], ["N", "2a", 0, 0.8161, 0.142], ["N", "4b", 0.2023, 0.692, 0.5525]], "relaxed_in": "r²SCAN", "starting_structure": "a calculated one from the Open Quantum Materials Database"}, "ground_state": {"method": "r²SCAN", "program": "dft", "energy_above_hull_meV_per_atom": 49, "magnetic_order": "none"}, "notes_on_the_results": {"notes": ["The line at 495 cm⁻¹ is 71% as strong as the strongest, so the calculation's error could make them change places.", "In the vibration at 410 cm⁻¹, with the largest move of an atom taken as 0.1 Å, the first-order changes of length include −0.08 to +0.08 Å for Sr–N (2.40 to 2.63 Å long, and changing most at 2.54).", "For the three strongest lines, the sites with at least 15% of the kinetic energy are: N1 (62%) and N3 (33%) in the A2 line at 410 cm⁻¹; N2 (90%) in the B1 line at 495 cm⁻¹; N3 (73%) in the A1 line at 395 cm⁻¹. An element's sites are numbered in the structure's order.", "With a least direct gap of only 2.62 eV in r²SCAN, the Raman strengths are rough, and in our test a gap of 1.2 eV gave ZnO the wrong strongest line. They grow fast as a gap narrows, so any error in the gap shows in them, and a laser of 2.33 eV that is near the real gap, or above it, gives other strengths, by resonance.", "Its harmonic spectrum, by frozen waves, has a mode of 22i cm⁻¹ at q = (0, 1/2, 0), so the crystal may distort at 0 K, and all of this is for the undistorted structure.", "The remaining notes are on the crystal's structure and ground state.", "The crystal lies 49 meV per atom above another structure of this formula, one built by analogy with a form of Sr₃MoN₄, in space group C2/c."]}, "run_times": {"this_property": ["r²SCAN DFPT Γ-point phonons, permittivity and Born charges with their ground state (16 atoms, 48 k-points, further k-points of its own for the field's response): 57 s on 16 vCPUs (AMD EPYC).", "r²SCAN DFPT Raman tensors and χ⁽²⁾ with their ground state (16 atoms, 48 k-points, further k-points of its own for the field's response): 2.3 min on 16 vCPUs (AMD EPYC).", "Together these used 52 vCPU-minutes."]}}